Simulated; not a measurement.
{"formula": "BiCo4O8", "space_group": "C2/m", "property": "a calculation that gave no result", "of": {"calculation": "magnetocrystalline anisotropy", "settings": {"functional": "r2SCAN", "self-consistent": false}}, "method": {"name": "magnetocrystalline anisotropy, for the crystal as relaxed in r²SCAN+U (U = 2.3 eV on Co)", "program": "dft"}, "notes": ["The remaining notes are on the crystal's structure and ground state.", "In our tests on oxides, the gap in r²SCAN with a U missed measured ones by 0.5 eV on average, and was about as often too wide as too narrow.", "r²SCAN+U can choose the wrong magnetic order, or give one to a crystal that really has none.", "With a U, an order of the d orbitals can distort a crystal far more than it really does."], "structure": {"cell": {"a": 9.718, "b": 5.641, "c": 6.44, "beta": 121.09}, "sites": [["Bi", "2a", 0, 0, 0], ["Co", "2c", 0, 0, 0.5], ["Co", "2d", 0, 0.5, 0.5], ["Co", "4f", 0.25, 0.25, 0.5], ["O", "4i", 0.2219, 0, 0.6711], ["O", "4i", 0.2695, 0, 0.3181], ["O", "8j", 0.0209, 0.2459, 0.3185]], "relaxed_in": "r²SCAN+U (U = 2.3 eV on Co)", "starting_structure": "a calculated one from the Alexandria database"}, "ground_state": {"method": "r²SCAN+U", "program": "dft", "energy_above_hull_meV_per_atom": 110, "magnetic_order": "ferromagnetic"}, "notes_on_the_results": {"notes": ["The anisotropy is not settled, since r²SCAN loses the gap that the crystal has in its ground state; and since the spins' response to spin–orbit coupling could not be solved in second variation. The finest k-mesh has 288 points, with a smearing of 0.1 eV.", "The remaining notes are on the crystal's structure and ground state.", "The crystal's relaxation began in space group R-3m with 13 atoms in the primitive cell, and didn't keep that symmetry."]}, "run_times": {"this_calculation": ["r²SCAN single point with force-theorem magnetic anisotropy, stopped by an error (13 atoms, 100 k-points, spin-polarised): 55 s on 16 vCPUs (AMD EPYC).", "r²SCAN single point, 2 runs (13 atoms, 100 k-points, spin-polarised): 91 s to 1.7 min each on 4 vCPUs (AMD EPYC).", "r²SCAN single point, 2 runs (13 atoms, 288 k-points, spin-polarised): 90 to 98 s each on 16 vCPUs (AMD EPYC).", "pymatgen, Ewald sums of magnetic dipoles: 1 s on 4 vCPUs (AMD EPYC).", "Together these used 78 vCPU-minutes."]}}